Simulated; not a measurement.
{"formula": "MgWO4", "space_group": "P2/c", "property": "point defect", "of": {"defect": "interstitial Mg"}, "method": {"name": "DD-RSH-CAM supercell at one k-point, with the atoms held where r²SCAN left them after a search in PBEsol, and corrected for its size", "program": "VASP 6.6.1, with our DFT code for the band gap and the permittivities, and pydefect 0.10.1 for the correction", "known_error": "This sort of defect wasn't checked systematically, but donors' levels deeper than 0.1 eV were 0.4 eV from measured ones on average, and anion vacancies' 0.2 eV."}, "notes": ["Charges from +2 to 0 were calculated, in a supercell of 96 atoms whose images lie 11.0 Å apart. There, at one mean-value k-point, away from Γ, VASP relaxed seven defect structures with PBEsol, and then, with r²SCAN, the best at each charge that the defect held. A relaxation stops, often at its first step in the second functional, once it is predicted to gain under 4 meV more in the first or 8 meV in the second, and that gain is counted. One that runs out of steps may have up to 50 meV left. The size correction (after Kumagai and Oba) uses a static permittivity of 10.9 to 18.2 by axis.", "Each charge's spin was chosen in PBEsol, at a k-point that splits degenerate levels, so a higher one may be the true one. Only its likeliest places were calculated, so a lower one may have been missed. Only the nearest neighbours are listed, so longer bonds may be left out.", "The remaining notes are on the crystal's structure and ground state.", "In a wide-gap oxide of Ti, V, Nb, Ta, Mo or W, the gap in r²SCAN is typically 0 to 15% below the measured edge of absorption, by our tests."], "caution": "Some of these results are doubtful; see the notes after them.", "structure": {"cell": {"a": 4.685, "b": 5.687, "c": 4.923, "beta": 90.5}, "sites": [["Mg", "2e", 0, 0.1713, 0.25], ["W", "2f", 0.5, 0.6827, 0.25], ["O", "4g", 0.243, 0.1229, 0.5995], ["O", "4g", 0.284, 0.3926, 0.0633]], "relaxed_in": "r²SCAN", "starting_structure": "a measured one from the Crystallography Open Database"}, "values": {"host_band_gap_eV": 6.16, "stable_charges": [2, 0], "further_charges_may_be_stable": true, "transition_levels": [{"charges": "+2/0", "above_valence_band_eV": 4.46, "below_conduction_band_eV": 1.71}]}, "ground_state": {"method": "r²SCAN", "program": "our DFT code", "energy_above_hull_meV_per_atom": 0, "magnetic_order": "none"}, "notes_on_the_results": {"notes": ["VASP then ran DD-RSH-CAM on three of the defect's structures and on the perfect cell, with the atoms held. Those are the states that were stable in r²SCAN or might become so, and the hybrid hasn't tested any other charge. The valence-band top is the perfect cell's highest level, moved by r²SCAN's step from its k-point to the true top, and the gap of 6.2 eV is DD-RSH-CAM's by our DFT code. These values leave out spin–orbit coupling, which narrows the ground state's gap by 0.02 eV. DD-RSH-CAM's share of exact exchange falls from 100% at short range to 24% at long range, which is the inverse of the crystal's electronic permittivity, and is half way between at 0.3 Å. Where a band edge is made of d levels whose shell isn't full, DD-RSH-CAM's gap can be far too wide: by 1 to 3 eV in the monoxides from MnO to NiO (Liu et al., 2020, J. Phys.: Condens. Matter 32, 015502). In our tests it is 0.7 eV too wide in TiO₂, whose shell is empty, and in LiCoO₂, whose cobalt has no moment, it is 6.5 eV where HSE06 gives 4.2.", "As the Fermi level rises through the gap, the defect's charge goes from +2 to 0. (+2/0) lies 4.46 eV above the valence-band top and 1.71 eV below the conduction-band bottom. It takes more than one electron at once (negative U), and there the charge +1 lies 0.30 eV higher. No negative state was found to be stable in the gap.", "Counting from the valence-band top, the study from r²SCAN's energies, in HSE06's gap of 4.8 eV, has (+2/+1) at 3.91 eV; (+1/0) at 4.05 eV. That puts (+2/+1) 0.94 eV and (+1/0) 0.79 eV below HSE06's conduction-band bottom.", "At a charge of +2, it has 6 O at 1.98 to 2.03 Å. At a charge of 0, with two unpaired electrons and 79% of the atoms' spin on two W, it has 6 O at 1.99 to 2.01 Å.", "At a charge of +1, DD-RSH-CAM leaves a force of 2.4 eV/Å, net of any in the perfect cell, on an atom of a localised state that misses being stable by 0.30 eV, so that state might gain up to some tenths of an eV by relaxing.", "No run was made at a negative charge, since the search stops where PBEsol shows no level of the defect's own for more electrons, so such a state isn't ruled out.", "The remaining notes are on the crystal's structure and ground state.", "Only estimates put some other structures of this formula higher, so one may still be lower. They rest partly on a stored DFT result in our DFT code's r²SCAN, and partly on a structure that a learned potential relaxed, and DFT didn't."]}, "run_times": {"this_property": ["Our DFT code, r²SCAN DFPT permittivity and Born charges with their ground state (12 atoms, 72 k-points, further k-points of its own for the field's response): 17 s on 4 vCPUs (Intel Xeon 6975P-C).", "Our DFT code, RPA@r²SCAN dielectric matrix at one q-point with its ground state (12 atoms, 4 k-points, 1,177 empty bands, 150 eV screening cutoff): 17 s on 16 vCPUs (AMD EPYC).", "Our DFT code, DD-RSH-CAM single point (12 atoms, 48 k-points): 25 s on 16 vCPUs (AMD EPYC).", "Our DFT code, DD-RSH-CAM's screened stand-in single point with band energies (12 atoms, 48 k-points, bands at 4 k-points): 41 s on 16 vCPUs (AMD EPYC).", "Our DFT code, r²SCAN single point (12 atoms, 72 k-points): 5 s on 4 vCPUs (AMD EPYC).", "Our DFT code, HSE06 single point with band energies (12 atoms, 48 k-points, bands at 4 k-points): 36 s on 16 vCPUs (AMD EPYC).", "Our DFT code, r²SCAN single point with band energies (12 atoms, 160 k-points, bands at 4 k-points): 8 s on 4 vCPUs (AMD EPYC).", "Our DFT code, r²SCAN DFPT Γ-point phonons, permittivity and Born charges with their ground state (12 atoms, 72 k-points, further k-points of its own for the field's response): 18 s on 16 vCPUs (AMD EPYC).", "pydefect, finite-size charge corrections, 8 runs: 2 to 3 s each on 4 vCPUs (AMD EPYC), summing to 19 s.", "Its runs, timed or not, include those on the perfect crystal, and the semilocal search for the defect's structures."]}}